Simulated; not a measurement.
{"formula": "TaFe5", "space_group": "Cmmm", "property": "electric field gradients and quadrupole couplings", "method": {"name": "r²SCAN", "program": "dft", "known_error": "In our tests on 74 crystals, none a known magnet or with a U, 83 quadrupole couplings lay typically 10% from the measured ones, but small ones can be far off, and in four salts with nearly degenerate d orbitals Fe's Mössbauer splittings were mostly 1.6 to 3 times too large."}, "notes": ["The gradients are for atoms at rest. Vzz is the tensor's principal value of largest size. A coupling is the size of eQVzz/h, for the isotope's tabulated quadrupole moment Q (Stone, IAEA, INDC(NDS)-0833, 2021). A site's number counts its element's sites in the structure's order.", "Spin–orbit coupling is left out, which can move the gradients at and beside Ta. In our tests it moved some heavy elements' by next to nothing, and Bi's in Bi₂Se₃ by over half.", "The gradients are those of the magnetic state, whose order, uneven filling of the orbitals or slight distortion can give a site a gradient or an asymmetry that the structure's symmetry forbids. Where it makes a site's atoms differ, the largest is given. An NQR line leaves out the hyperfine field of that order, which would split it.", "The remaining notes are on the crystal's structure and ground state.", "r²SCAN puts the magnetic metals Cr, Fe and Co too low in energy beside many of their compounds, so one that has been made can seem unstable, most of all where that element is among its competing phases.", "r²SCAN can give a metal moments that are too large, or that the real one lacks, and can choose the wrong order."], "caution": "Some of these results are doubtful; see the notes after them.", "values": {"sites": {"Ta": {"Vzz_1e21_V_per_m2": -0.94, "asymmetry": 0.89, "Vzz_axis": "along b", "isotope": "181Ta", "quadrupole_coupling_size_MHz": 71.9, "highest_NQR_line_MHz": 14.1}, "Fe1": {"Vzz_1e21_V_per_m2": -2.31, "asymmetry": 0.8}, "Fe2": {"Vzz_1e21_V_per_m2": 0.92, "asymmetry": 0.79}, "Fe3": {"Vzz_1e21_V_per_m2": 0.22, "asymmetry": 0.69}}}, "structure": {"cell": {"a": 3.034, "b": 12.249, "c": 4.05}, "sites": [["Ta", "2a", 0, 0, 0], ["Fe", "2c", 0.5, 0, 0.5], ["Fe", "4i", 0, 0.3277, 0], ["Fe", "4j", 0, 0.1681, 0.5]], "relaxed_in": "r²SCAN", "starting_structure": "a calculated one from the Alexandria database"}, "ground_state": {"method": "r²SCAN", "program": "dft", "energy_above_hull_meV_per_atom": 49, "magnetic_order": "ferrimagnetic"}, "notes_on_the_results": {"notes": ["At Ta, a coarser mesh of k-points changes the gradient by 7%.", "By Löwdin's projections, Ta's d orbitals hold 4.22 electrons, and dxy + dx²−y² − (dxz + dyz)/2 − dz² is +0.02, with z along the axis of Vzz. These counts move charge from anions to cations, so they compare only between sites with like neighbours, and to about 0.03 electron. A positive imbalance makes Vzz more positive, but uneven p orbitals, which aren't counted, often outweigh it.", "At Fe1, Fe2 and Fe3, a coarser mesh of k-points may change the gradient by up to a quarter, or by 0.04 × 10²¹ V/m² where it is small.", "Where the asymmetry is near 1, Vzz's sign and axis say little.", "The remaining notes are on the crystal's structure and ground state.", "The crystal lies 49 meV per atom above another structure of this formula, one from Alexandria in space group F-43m."]}, "run_times": {"this_property": ["r²SCAN single point with electric field gradients, 2 runs (6 atoms, spin-polarised): 31 s (2,352 k-points) and 2.1 min (5,346 k-points) on 16 vCPUs.", "r²SCAN single point (6 atoms, 1,120 k-points, spin-polarised): 2.5 min on 4 vCPUs (Intel Xeon).", "Together these used 52 vCPU-minutes."]}}